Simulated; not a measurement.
{"formula": "LaPdAuSn", "space_group": "P-3m1", "property": "electric field gradients and quadrupole couplings", "method": {"name": "r²SCAN", "program": "our DFT code", "known_error": "These runs use's own PAW data, which differ from the ground state's."}, "notes": ["The gradients are for atoms at rest. Vzz is the tensor's principal value of largest size. A coupling is the size of eQVzz/h, for the isotope's tabulated quadrupole moment Q (Stone, IAEA, INDC(NDS)-0833, 2021). A site's number counts its element's sites in the structure's order.", "Spin–orbit coupling is left out, which can move the gradients at and beside Au and Sn. In our tests it moved some heavy elements' by next to nothing, and Bi's in Bi₂Se₃ by over half."], "caution": "Some of these results are doubtful; see the notes after them.", "values": {"sites": {"La": {"Vzz_1e21_V_per_m2": -2.03, "asymmetry": 0.0, "isotope": "139La", "quadrupole_coupling_size_MHz": 10.1, "highest_NQR_line_MHz": 2.17}, "Pd": {"Vzz_1e21_V_per_m2": 4.95, "asymmetry": 0.0, "isotope": "105Pd", "quadrupole_coupling_size_MHz": 79.0, "highest_NQR_line_MHz": 23.7}, "Au": {"Vzz_1e21_V_per_m2": 4.79, "asymmetry": 0.0, "Vzz_axis": "along c (towards a neighbouring Pd)", "isotope": "197Au", "quadrupole_coupling_size_MHz": 63.4, "highest_NQR_line_MHz": 31.7}, "Sn1": {"Vzz_1e21_V_per_m2": 15.4, "asymmetry": 0.0}, "Sn2": {"Vzz_1e21_V_per_m2": -8.73, "asymmetry": 0.0}}}, "structure": {"cell": {"a": 4.715, "c": 9.632}, "sites": [["La", "2d", "1/3", "2/3", 0.2457], ["Pd", "2d", "1/3", "2/3", 0.9318], ["Au", "2d", "1/3", "2/3", 0.606], ["Sn", "1a", 0, 0, 0], ["Sn", "1b", 0, 0, 0.5]], "relaxed_in": "r²SCAN", "starting_structure": "a calculated one from the Open Quantum Materials Database"}, "ground_state": {"method": "r²SCAN", "program": "our DFT code", "energy_above_hull_meV_per_atom": 51, "magnetic_order": "none"}, "notes_on_the_results": {"notes": ["At Au, a coarser mesh of k-points changes the gradient by 5%.", "By Löwdin's projections in our DFT code, Au's d orbitals hold 9.61 electrons, and dxy + dx²−y² − (dxz + dyz)/2 − dz² is −0.03, with z along the axis of Vzz. These counts move charge from anions to cations, so they compare only between sites with like neighbours, and to about 0.03 electron. A positive imbalance makes Vzz more positive, but uneven p orbitals, which aren't counted, often outweigh it.", "The gradient at Pd is what is left of large parts that cancel. In our repeats of gradients over 0.3 × 10²¹ V/m² that passed our other checks, our DFT code's and VASP's sizes differed by over a quarter at 3 of 36 sites of Pd.", "The gradient at Au is less sure than the known error says. Those of linear gold(I) were 11 to 38% too small, and those of square-planar gold(III) up to 1.9 mm/s off, most of all where the measured one is near zero.", "At La, Pd, Sn1 and Sn2, a coarser mesh of k-points may change the gradient by up to a quarter, or by 0.04 × 10²¹ V/m² where it is small."]}, "run_times": {"this_property": ["Our DFT code, r²SCAN single point with electric field gradients (8 atoms, 2,601 k-points): 3.3 min on 4 vCPUs (Intel Xeon).", "Our DFT code, r²SCAN single point with electric field gradients on a coarser k-mesh as a check (8 atoms, 1,125 k-points): 52 s on 4 vCPUs (Intel Xeon).", "Our DFT code, r²SCAN single point (8 atoms, 540 k-points): 24 s on 4 vCPUs (AMD EPYC).", "Together these used 18 vCPU-minutes."]}}